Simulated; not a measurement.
{"material": "amorphous Sb₃₈Se₅₇S₅", "family": "infrared chalcogenide glasses", "design": {"base": "Se", "second": "S", "second_percent": 5, "third": "Sb", "third_percent": 38, "fourth": null, "fourth_percent": 0}, "nominal_atomic_percent": {"S": 5.0, "Sb": 38.0, "Se": 57.0}, "method": "A learned potential (a NEP) made 4 melts of about 100 atoms at 1400 K. The DFT code then cooled them on r²SCAN+rVV10's own forces, from 1200 to 300 K at 14 K/ps under 0.3 GPa, at Γ, with large-core PAW datasets, a cutoff of 300 eV, a smearing of 0.15 eV, steps of 7 fs and a loose convergence of the electrons. It then relaxed the atoms and the volume at 0 K, with its usual datasets. The load was chosen to bring six trial glasses near their measured densities when a learned potential cooled them. So fast a quench leaves more disorder than a real glass has, and the composition may really crystallise or unmix. The DFT code calculated the cells in r²SCAN+rVV10 at Γ, without spin. A cell counts as relaxed if no force is over 0.15 eV/Å. A learned potential proposes how the ions follow a strain or a field, and directions in which it slides are pinned. That can leave one cell's modulus a fifth too high. The moduli are Voigt's averages, an upper bound. Neighbours are counted within 0.4 Å of the sum of their covalent radii but not across four-membered rings, and their means are over the atoms. The mean bond length averages each kind of bond's median. The formation energy is from the elements' crystals, in the same build and at the same cutoff but on their own k-meshes, with no correction. The electrons' responses are plain r²SCAN's. ε∞ and the Born charges are by perturbation theory, on a shifted 2×2×2 mesh. The spectrum is the DFT code's, of independent electrons on a 2×2×2 mesh, with the empty bands raised by HSE06's shift. Tauc's line is fitted where α is 100,000 to 400,000 per cm. The index is at 1550 nm, from that spectrum alone. The index leaves out the defects' absorption, below the Tauc gap or under 0.25 eV in r²SCAN. From that cut up to the foot of the range of Tauc's fit, or to 0.2 eV above the cut if that is higher, ε₂ is capped by a curve of Tauc's form, (1 − cut/E)², which is scaled to meet the spectrum there, so that ε₂ falls to zero with no step. That shape is a choice. The index's standard error holds the cut and the cap still. A nearly gapless cell's index can be a fifth from the others'. In plain r²SCAN the mean gap of the cells is 1.27 eV at Γ, but 1.18 eV on the spectrum's mesh, so a gap at Γ can overstate a cell's band gap.", "check_against_measurements": "None of these values has been checked against measurements.", "density_g_per_cm3": {"mean": 4.999, "standard_error": 0.031, "cells": 4}, "youngs_modulus_gpa": null, "refractive_index": {"mean": 3.094, "standard_error": 0.031, "cells": 4}, "static_dielectric_constant": {"mean": 22.435, "standard_error": 1.568, "cells": 4}, "tauc_gap_ev": {"mean": 1.494, "standard_error": 0.038, "cells": 4}, "mean_coordination": {"mean": 2.47, "standard_error": 0.013, "cells": 4}, "mean_bond_length_angstrom": {"mean": 2.604, "standard_error": 0.002, "cells": 4}, "formation_energy_ev_per_atom": {"mean": -0.174, "standard_error": 0.001, "cells": 4}, "reuss_lower_bound_on_youngs_modulus_gpa": null, "neighbours": {"S": {"Sb": {"number": 1.9, "median_distance_angstrom": 2.478}, "Se": {"number": 0.1, "median_distance_angstrom": 2.216}}, "Sb": {"S": {"number": 0.25, "median_distance_angstrom": 2.478}, "Sb": {"number": 0.026, "median_distance_angstrom": 2.962}, "Se": {"number": 2.842, "median_distance_angstrom": 2.626}}, "Se": {"Sb": {"number": 1.895, "median_distance_angstrom": 2.626}, "Se": {"number": 0.175, "median_distance_angstrom": 2.364}}}, "spectrum": {"note": "Near and below the gap it includes the defect states that so fast a quench leaves. There one cell's transition can dominate, and so coarse a mesh can exaggerate it.", "photon_energy_ev": [0.5, 1.0, 1.5, 2.0, 2.5, 3.0, 3.5, 4.0, 4.5], "epsilon_2": [0.0, 0.0, 0.018, 2.892, 7.897, 11.159, 12.623, 12.722, 11.689]}, "each_cells_hse06_gap_between_levels_at_gamma_ev": [1.686, 1.639, 1.657, 1.567], "hse06_shift_of_the_spectrum_ev": 0.397, "each_cells_refractive_index": [3.099, 3.178, 3.033, 3.065], "notes_on_the_results": {"why_null": "Values of youngs_modulus_gpa and reuss_lower_bound_on_youngs_modulus_gpa that aren't known to be sound are left out.", "remarks": ["HSE06's highest filled and lowest empty levels at Γ may be a defect's.", "HSE06's shift is how much further apart it puts the six levels on each side of the gap, on average, than r²SCAN does.", "Tauc's line is fitted to the cells' mean r²SCAN spectrum of independent electrons, raised by HSE06's shift, where α is 100,000 to 400,000 cm⁻¹.", "The cells that have a spectrum have a mean density of 4.999 g/cm³.", "The index depends on the place and the shape of its cut. With a linear ramp from 0.2 eV below the cut to 0.2 eV above it, in place of the cap, it would be 3.094."]}, "run_times": ["melt and quench on a learned NEP in LAMMPS, and an anneal on PET-MAD-S 1.6, of which only 4 hot melts are used here, 6 runs (100 atoms): 806 to 1,089 s each on 4 vCPUs (AMD EPYC).", "r²SCAN+rVV10 dynamics in the DFT code, for one of a quench's four stages, 16 runs (100 atoms): 224 to 285 s each on one H100.", "r²SCAN+rVV10 relaxation, 4 runs (100 atoms): 141 to 199 s each on 8 vCPUs (AMD EPYC).", "r²SCAN optical spectrum and HSE06 levels in the DFT code, 4 runs (100 atoms): 205 to 445 s each on 16 vCPUs (Intel Xeon).", "r²SCAN+rVV10 elastic constants in the DFT code, with the ions' moves proposed by the learned potential PET-MAD-S 1.6, 4 runs (100 atoms): 188 to 621 s each on 16 vCPUs (AMD EPYC, Intel Xeon).", "r²SCAN response to a field in the DFT code, 4 runs (100 atoms): 22 to 25 s each on one H100.", "r²SCAN+rVV10 force constants in the DFT code, along moves proposed by the learned potential PET-MAD-S 1.6, 4 runs (100 atoms): 168 to 239 s each on 16 vCPUs (AMD EPYC, Intel Xeon)."]}